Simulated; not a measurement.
{"formula": "C10H14O4", "space_group": "C2", "property": "effective masses", "method": {"name": "r²SCAN+rVV10 without spin–orbit coupling or phonons, as the bare bands' conductivity masses, averaged over each edge's carriers at 300 K", "program": "The DFT code and BoltzTraP2 26.3.1"}, "notes": ["A carrier's mass is the harmonic mean over directions.", "The distance to the next band is the least at one k-point, among the states within 0.1 eV of the edge.", "Coordinates of k are in the reciprocal axes of the conventional cell.", "The remaining notes are on the crystal's structure and ground state.", "In a crystal of molecules, the gap in r²SCAN+rVV10 was typically 35 to 45% narrower than by G₀W₀ in our tests."], "values": {"electron_mass_mₑ": 5.3, "electron_masses_by_direction_mₑ": {"along a": 3.6, "along b": 4.0, "normal to the ab plane": 28}, "electron_density_of_states_mass_mₑ": 5.0, "effective_density_of_conduction_states_at_300_K_per_cm3": 2.8e+20, "conduction_bottom_at": "zone-boundary point k = (0, 0, 0.5)", "distance_to_the_next_conduction_band_eV": 0.02, "hole_mass_mₑ": 7.4, "hole_masses_by_direction_mₑ": {"normal to the bc plane": 3.6, "along b": 12, "along c": 23}, "hole_density_of_states_mass_mₑ": 11, "effective_density_of_valence_states_at_300_K_per_cm3": 9e+20, "valence_top_at": "zone-boundary point k = (0, 0, 0.5)", "distance_to_the_next_valence_band_eV": 0.02}, "structure": {"cell": {"a": 10.268, "b": 5.731, "c": 14.888, "beta": 93.41}, "sites": [["C", "4c", -0.0017, 0, 0.2449], ["C", "4c", 0.0061, 0.0003, 0.6518], ["C", "4c", 0.0114, 0.7425, 0.3761], ["C", "4c", 0.0306, 0.7461, 0.7792], ["C", "4c", 0.0877, 0.2025, 0.9021], ["C", "4c", 0.1115, 0.136, 0.8043], ["C", "4c", 0.1106, 0.1206, 0.3973], ["C", "4c", 0.1646, 0.0198, 0.9574], ["C", "4c", 0.2096, 0.9241, 0.4056], ["C", "4c", 0.2245, 0.9576, 0.8147], ["H", "4c", 0.0157, 0.2069, 0.0853], ["H", "4c", 0.0159, 0.6765, 0.1621], ["H", "4c", 0.0618, 0.672, 0.5814], ["H", "4c", 0.0948, 0.0521, 0.2249], ["H", "4c", 0.0996, 0.0677, 0.6318], ["H", "4c", 0.0861, 0.1773, 0.4643], ["H", "4c", 0.1079, 0.8596, 0.9665], ["H", "4c", 0.1279, 0.3753, 0.9172], ["H", "4c", 0.1383, 0.289, 0.7663], ["H", "4c", 0.1445, 0.2722, 0.3612], ["H", "4c", 0.2026, 0.0818, 0.0229], ["H", "4c", 0.1936, 0.483, 0.2275], ["H", "4c", 0.2182, 0.4446, 0.5385], ["H", "4c", 0.2412, 0.4011, 0.6573], ["O", "4c", 0.0101, 0.6081, 0.2946], ["O", "4c", 0.1329, 0.7208, 0.4238], ["O", "4c", 0.1696, 0.7331, 0.794], ["O", "4c", 0.2262, 0.4686, 0.0954]], "relaxed_in": "r²SCAN+rVV10", "starting_structure": "a measured one from the Crystallography Open Database"}, "ground_state": {"method": "r²SCAN+rVV10", "program": "dft", "energy_above_hull_meV_per_atom": 200, "magnetic_order": "none"}, "notes_on_the_results": {"notes": ["The remaining notes are on the crystal's structure and ground state.", "Its volume ends 7% smaller than in the measured structure from which it began. The calculation leaves out thermal and zero-point expansion.", "Another structure of this formula, in space group Pbcn, made of separate C₁₀H₁₄O₄ molecules whose atoms are bonded differently, lies 41 meV per atom below the crystal."], "on_the_method": {"known_error": "We have no test on crystals of molecules or on bands as narrow as its electrons' and holes', whose masses depend strongly on the functional, and whose real carriers often hop as small polarons."}}, "run_times": {"this_property": ["r²SCAN+rVV10 single point with band energies, 6 runs (56 atoms, 24 k-points): from 18 s (bands at 39 k-points) to 97 s (bands at 320 k-points) on 16 vCPUs, summing to 5.7 min.", "BoltzTraP2, band interpolation and Boltzmann transport (56 atoms, 7 bands, 400 irreducible k-points): 6 s on 4 vCPUs (AMD EPYC).", "Together these used 91 vCPU-minutes."]}}